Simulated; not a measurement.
{"formula": "C7H5BrN2", "space_group": "P2_1/c", "property": "band gap under pressure", "method": {"name": "r²SCAN+rVV10, from cells of slightly less and more volume with the shape and atoms relaxed, at 0 K", "program": "dft", "known_error": "In our tests of r²SCAN on nine mostly stiff crystals without moments, the gap's dE/d ln V was on average 1.0 eV from the measured one and its dE/dP 7 meV per GPa, though a soft crystal's error per GPa can be many times that."}, "notes": ["Its molecules, chains or layers are only weakly bound to one another, so the modulus, and any slope per GPa, is rough.", "The remaining notes are on the crystal's structure and ground state.", "In a crystal of molecules, the gap in r²SCAN+rVV10 was typically 35 to 45% narrower than by G₀W₀ in our tests."], "values": {"gap_slope_with_pressure_meV_per_GPa": -119, "gap_slope_with_log_volume_eV": 1.34, "least_direct_gap_slope_with_log_volume_eV": 1.29, "hydrostatic_bulk_modulus_GPa": 11.3}, "structure": {"cell": {"a": 8.861, "b": 13.166, "c": 5.741, "beta": 103.55}, "sites": [["C", "4e", 0.0492, 0.0943, 0.296], ["C", "4e", 0.0538, 0.1435, 0.5188], ["C", "4e", 0.1028, 0.6558, 0.9645], ["C", "4e", 0.1931, 0.6136, 0.1686], ["C", "4e", 0.1996, 0.1627, 0.6669], ["C", "4e", 0.3101, 0.0888, 0.3553], ["C", "4e", 0.3264, 0.1341, 0.5802], ["H", "4e", 0.1389, 0.5314, 0.4622], ["H", "4e", 0.1434, 0.6902, 0.8197], ["H", "4e", 0.2135, 0.1965, 0.8425], ["H", "4e", 0.3177, 0.6063, 0.2219], ["H", "4e", 0.4114, 0.0677, 0.2908], ["N", "4e", 0.1025, 0.5778, 0.315], ["N", "4e", 0.1717, 0.0677, 0.213], ["Br", "4e", 0.4704, 0.655, 0.7261]], "relaxed_in": "r²SCAN+rVV10", "starting_structure": "a measured one from the Crystallography Open Database"}, "ground_state": {"method": "r²SCAN+rVV10", "program": "dft", "energy_above_hull_meV_per_atom": 296, "band_gap_eV": 3.22, "magnetic_order": "none"}, "notes_on_the_results": {"notes": ["With 2% less and more volume (steps of 0.02 in ln V), and the shape and atoms relaxed, the pressure changes by +0.25 and −0.21 GPa, which is a bulk modulus of 11.3 GPa. Each 1% of volume changes a by 0.25%, b by 0.33% and c by 0.46%, and the angles too.", "The r²SCAN+rVV10 gap changes by −27 meV when squeezed and by +26 meV when stretched, so dE/d ln V is 1.34 eV and dE/dP is −118.7 meV per GPa.", "The least direct gap changes by −26 meV when squeezed and by +25 meV when stretched, so its dE/d ln V is 1.29 eV and its dE/dP is −113.9 meV per GPa."]}, "run_times": {"this_property": ["r²SCAN+rVV10 relaxation in a fixed cell, 9 runs (60 atoms, 72 k-points): from 13 s (2 steps) to 4.4 min (9 steps) on 16 vCPUs, summing to 9.8 min.", "r²SCAN+rVV10 single point with band energies, 3 runs (60 atoms, 20 k-points): from 8 s (bands at 33 k-points) to 10 s (bands at 38 k-points) on 16 vCPUs (AMD EPYC), summing to 28 s.", "Together these used 2.7 vCPU-hours."]}}